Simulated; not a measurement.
{"title": "Diffusion of In through RuAl, by Al vacancies", "series": ["Guests in RuAl, on the Al site", "In in intermetallic compounds, on a host atom's site"], "method": "Plane-wave PAW DFT in our DFT code, in a neutral periodic cell of the ideal crystal, of fixed size, at 0 K, with no zero-point energy or spin–orbit coupling. The learned potentials PET-MAD-S 1.6 and PET-OMat-S 1.0 proposed starting structures, and give none of the values. r²SCAN relaxed them with quicker settings: a 2×2×2 k-mesh, a smearing of 0.2 eV, coarser grids, larger cores for a host's late metals, and plane waves that fade out around 390 eV. r²SCAN's energies are single points at those structures, on a 5×5×5 mesh (interpolated from a coarser one) with that cutoff at 450 eV and a search for lower electronic and magnetic states, and are extrapolated from a smearing of 0.1 eV to none. PBEsol, RPBE and optB86b-vdW gave single points on the coarse mesh, with spin only where r²SCAN has moments and with those structures stretched to each one's own lattice, and take r²SCAN's correction for the mesh.", "search": "As the barrier was high, each potential led a search of its own. In the one that is kept, the potential found 12 forms and tried 57 paths between them. Over both, r²SCAN made 32 relaxations, screened the saddles that could matter by single points, and made 8 climbing-image elastic bands, from bent starts. No saddle's vibrations were calculated. The search allows one vacancy, within 5.4 Å of the guest, and at most one host atom on a wrong site, so it leaves out clusters of vacancies. This is diffusion through the perfect lattice, while in a real film grain boundaries are often much faster.", "definitions": "The migration barrier is the highest saddle of the lowest path found on which the guest can travel without end, over the defect's lowest form. The pair has to travel as a whole, so the vacancy must also get round the guest, or leave it and come back. A binding energy is positive where the two attract. The activation energies are the highest saddle over the lone guest on its site, with and without the cost of making the vacancy, and hold at low temperature while few guests are paired. But where a vacancy costs less than the binding energy, most guests on these sites are paired in equilibrium, so the one with equilibrium vacancies counts from the pair, and equals the migration barrier. Clusters aren't allowed for. A guest that prefers another sort of site has to pay that difference too. A removed host atom goes to a reservoir at either of two limits. Each is where the host meets that pure element (hexagonal close-packed Ru; face-centred cubic Al) or, if that comes first, where the other element's vacancies cost nothing. Each method has its own limits, which are named as in r²SCAN. These are outer bounds, which ignore antisites, the host's other compounds and any that the guest would form. A relaxation volume is by how much the defect would swell a free crystal, and directions are on the conventional cell's three axes.", "known_errors": "Against measurements, the main method's activation energies with equilibrium vacancies, taken at a pure element's chemical potential or midway between the two and not at these records' narrower limits, were 51% off on average (2.25 eV, and at worst 101% too high, for Mo in MoSi₂) for 10 cases in TiC, ZrC, NbC, NiAl, MoSi₂, TiSi₂, CoSi₂ and TiN, and 9 were too high. That misses our mark for the values. The other functionals erred alike. The cell's size and the search's limits explain a part. The rest, which wasn't tested, is probably that real samples are off stoichiometry, and diffuse by clusters of defects or along boundaries. So diffusion in a real film may be many decades faster. The barrier wasn't checked apart from the other terms. In tests, a final mesh 1.6 times as dense moved 9 barriers by 0.01 eV on average (0.4% of their size, and 0.03 eV at most), and 21 vacancies' formation energies by 0.03 eV on average (1.4% of their size, and 0.13 eV at most). Cells of twice the size moved 14 barriers by 0.09 eV on average (3.0% of their size, and 0.39 eV at most), and 12 vacancies' formation energies by 0.07 eV on average (2.3% of their size, and 0.29 eV at most). VASP in our DFT code's place moved 7 barriers by 0.01 eV on average (0.3% of their size, and 0.02 eV at most), and 4 vacancies' formation energies by 0.01 eV on average (0.3% of their size, and 0.02 eV at most). The search can miss a lower path or form. Of 53 routes that a test searched again, twice as hard and with other potentials, 4 ended with a saddle or a resting form over 0.1 eV lower, and 2 with one that much higher, by up to 23% of the barrier. Binding energies are less sure in proportion. The denser mesh moved 7 of them by 0.03 eV on average (9% of their size, and 0.06 eV at most), and the larger cells moved 10 by 0.04 eV (10%, and 0.14 eV at most).", "doubts": ["Some of these results are doubtful; see the notes after them."], "host": {"name": "RuAl", "structure": "CsCl type", "space_group": "Pm-3m (221)", "r²SCAN lattice constants, Å": [2.983, 2.983, 2.983], "r²SCAN bulk modulus, GPa": 220, "supercell": "108 sites, at least 12.66 Å from their images", "formation energy, eV per atom": {"r²SCAN": -0.71, "PBEsol": -0.63, "RPBE": -0.63, "optB86b-vdW": -0.63}, "r²SCAN mean Bader charges, e": {"Ru": -2.12, "Al": 2.12}, "r²SCAN chemical potentials, in eV from the pure elements'": {"Ru-rich": {"Ru": 0.0, "Al": -1.42}, "Al-rich": {"Ru": -1.42, "Al": 0.0}}}, "values": {"migration barrier, eV": {"r²SCAN": 3.63, "PBEsol": 3.49, "RPBE": 3.17, "optB86b-vdW": 3.26}, "vacancy's formation energy, eV": {"against pure Al": {"r²SCAN": 3.77, "PBEsol": 3.79, "RPBE": 3.54, "optB86b-vdW": 3.7}, "Ru-rich": {"r²SCAN": 2.35, "PBEsol": 2.54, "RPBE": 2.27, "optB86b-vdW": 2.45}, "Al-rich": {"r²SCAN": 3.77, "PBEsol": 3.79, "RPBE": 3.54, "optB86b-vdW": 3.7}}, "activation energy with equilibrium vacancies, eV": {"Ru-rich": {"r²SCAN": 5.51, "PBEsol": 5.58, "RPBE": 5.0, "optB86b-vdW": 5.27}, "Al-rich": {"r²SCAN": 6.94, "PBEsol": 6.83, "RPBE": 6.27, "optB86b-vdW": 6.53}}, "the lone vacancy": "It rebuilds itself, which gains 0.94 eV in r²SCAN with the quicker settings. Empty or shared site: Ru. An atom of Ru stands on a site of Al.", "binding energy of the lowest pair, eV": {"r²SCAN": 0.46, "PBEsol": 0.45, "RPBE": 0.44, "optB86b-vdW": 0.44}, "activation energy at a fixed concentration of vacancies, eV": {"r²SCAN": 3.17, "PBEsol": 3.03, "RPBE": 2.73, "optB86b-vdW": 2.82}, "the path's highest hop that moves the guest": {"in which": "the guest moves 2.82 Å", "its top over the lowest pair, eV": {"r²SCAN": 3.55, "PBEsol": 3.39, "RPBE": 3.01, "optB86b-vdW": 3.18}}, "directions": "That barrier is for travel in all three dimensions.", "agreement": "r²SCAN, PBEsol, RPBE and optB86b-vdW put the migration barrier from 3.17 to 3.63 eV, a spread of 13% of r²SCAN's value."}, "rates": {"about": "Each is log₁₀ of a rate in s⁻¹, as ν exp(−E/kT) with that functional's energy. ν is 6.7 THz, the frequency in a sine-shaped well of the limiting hop's r²SCAN height, length and mass. That leaves out the entropy and the number of equivalent hops, which can add two or more decades, and an error of 0.1 eV is 0.75 decades at 400 °C.", "one pair's passages over the highest saddle": {"100 °C": {"r²SCAN": -36.2, "PBEsol": -34.3, "RPBE": -30.0, "optB86b-vdW": -31.2}, "400 °C": {"r²SCAN": -14.3, "PBEsol": -13.3, "RPBE": -10.9, "optB86b-vdW": -11.6}, "800 °C": {"r²SCAN": -4.2, "PBEsol": -3.6, "RPBE": -2.1, "optB86b-vdW": -2.5}}}, "the lowest form, in r²SCAN": {"form": "The guest is on a site of Al, 0.17 Å from its centre. Empty or shared site: Ru (2.4 Å from the guest). An atom of Ru (4.7 Å from the guest) stands on a site of Al.", "guest's nearest atoms' distances, Å": {"Ru": [2.62, 2.63, 2.63, 2.67, 2.67, 2.67, 2.76], "Al": [2.93, 2.93, 2.93, 3.1, 3.1, 3.1]}, "guest's Bader charge, e": 0.44, "guest's Bader volume, Å³": 15.5, "guest's moment, μB": 0.0, "relaxation volume, Å³": 5.2, "atoms around the guest (x y z from it, Å)": "Ru -1.44 -1.66 1.43; Ru 1.66 1.44 1.43; Ru -1.44 1.44 -1.66; Ru 1.60 -1.60 1.42; Ru 1.60 1.42 -1.60; Ru -1.42 -1.60 -1.60; Ru 1.59 -1.59 -1.59; Al 0.13 -0.13 2.92; Al 0.13 2.93 -0.13; Al -2.93 -0.13 -0.13; Al 3.09 -0.10 -0.10; Al 0.10 -3.09 -0.10; Al 0.10 -0.10 -3.10"}, "the highest saddle, in r²SCAN": {"on a hop in which": "an atom of Al moves 3.08 Å", "that atom's nearest atoms' distances, Å": {"Ru": [2.33, 2.33, 2.34, 2.34]}, "guest's nearest atoms' distances, Å": {"Ru": [2.64, 2.64, 2.66, 2.66, 2.67, 2.67, 2.68, 2.68], "Al": [2.97, 3.01, 3.04, 3.05, 3.06, 3.25]}, "guest's Bader charge, e": 0.51, "guest's Bader volume, Å³": 13.9, "guest's moment, μB": 0.0, "relaxation volume, Å³": 8.4, "atoms around the guest (x y z from it, Å)": "Ru -1.51 -1.51 1.54; Ru -1.51 1.51 1.55; Ru 1.55 -1.71 1.31; Ru 1.55 1.72 1.31; Ru 1.49 -1.54 -1.59; Ru 1.49 1.54 -1.59; Ru -1.55 -1.50 -1.58; Ru -1.55 1.51 -1.58; Al 2.97 0.00 -0.12; Al -3.01 0.00 -0.03; Al -0.09 -3.04 -0.10; Al -0.09 3.04 -0.10; Al -0.03 0.00 -3.06; Al 1.47 0.00 2.90"}, "path": {"about": "Energies here are r²SCAN's with the quicker settings, over form A, which is the lowest with the final ones. These hops can be repeated without end, and each round advances the guest by 2.11 Å along [0 1 1] on average.", "forms": {"A": {"energy, eV": 0.0, "form": "The guest is on a site of Al, 0.17 Å from its centre. Empty or shared site: Ru (2.4 Å from the guest). An atom of Ru (4.7 Å from the guest) stands on a site of Al."}, "B": {"energy, eV": 0.04, "form": "The guest is on a site of Al, 0.16 Å from its centre. Empty or shared site: Ru (2.4 Å from the guest). An atom of Ru (3.9 Å from the guest) stands on a site of Al."}, "C": {"energy, eV": 1.32, "form": "The guest is on a site of Al, 0.04 Å from its centre. Empty site: Al (4.2 Å from the guest)."}, "D": {"energy, eV": 1.29, "form": "The guest is on a site of Al, 0.08 Å from its centre. Empty site: Al (2.9 Å from the guest)."}}, "hops": [{"from": "B", "to": "C", "in which": "an atom of Ru moves 2.17 Å", "top, eV": 1.64}, {"from": "C", "to": "D", "in which": "an atom of Al moves 3.08 Å", "top, eV": 3.67}, {"from": "D", "to": "D", "in which": "the guest moves 2.82 Å", "top, eV": 3.53}, {"from": "D", "to": "C", "in which": "an atom of Al moves 3.08 Å", "top, eV": 3.67}, {"from": "C", "to": "B", "in which": "an atom of Ru moves 2.17 Å", "top, eV": 1.64}]}, "notes_on_the_results": {"doubts": ["The final run for the lowest pair fell 0.07 eV into another electronic or magnetic state, and the atoms weren't relaxed again.", "A host atom's hop limits the path, and atoms can take wrong sites well under its top. Cycles with two host atoms on wrong sites weren't tried, so the barrier is an upper bound.", "The final run for the lone vacancy fell 0.07 eV into another electronic or magnetic state, and the atoms weren't relaxed again."]}, "run_times": ["r²SCAN relaxation of the perfect supercell, in our DFT code (108 atoms): 33 s on 16 vCPUs (AMD EPYC).", "r²SCAN single points at the full cutoff, on the fine mesh with a search for lower electronic states, and on the coarse mesh, in our DFT code, 7 runs (107 to 108 atoms): 963 to 7,203 s each on 16 vCPUs (AMD EPYC, Intel Xeon).", "single points in PBEsol, RPBE, optB86b-vdW, in our DFT code, 4 runs (107 to 108 atoms): 70 to 14,868 s each on 8 vCPUs (AMD EPYC, Intel Xeon).", "relaxations of a reference crystal or molecule in each functional, in our DFT code, 8 runs (1 to 2 atoms): 5 to 18 s each on 8 vCPUs (AMD EPYC).", "a search for forms and paths with the learned potential PET-MAD-S 1.6, which only proposes structures (107 atoms): 563 s on 8 vCPUs (Intel Xeon).", "a stretch of the search for the lowest path, which is many r²SCAN relaxations and elastic bands, in our DFT code, 3 runs (107 atoms): 4 to 2,927 s each on 16 vCPUs (AMD EPYC, Intel Xeon).", "a search for forms and paths with the learned potential PET-OMat-S 1.0, which only proposes structures (107 atoms): 608 s on 8 vCPUs (AMD EPYC).", "a search for single sites' forms with the learned potential PET-MAD-S 1.6, which only proposes structures, 2 runs (107 to 108 atoms): 91 to 123 s each on 4 vCPUs (AMD EPYC, Intel Xeon).", "r²SCAN relaxations of one site, in our DFT code, 2 runs (107 to 108 atoms): 63 to 65 s each on 8 vCPUs (AMD EPYC, Intel Xeon)."]}